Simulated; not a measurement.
{"formula": "CaAl2O4", "space_group": "P2_1/c", "property": "Seebeck coefficient against doping and temperature", "of": {"carriers": "holes"}, "method": {"name": "Boltzmann equation at a constant relaxation time, on HSE06's bands with spin–orbit coupling, as our own script fitted them to its levels and r²SCAN's", "program": "The DFT code and BoltzTraP2 26.3.1", "known_error": "In our only tests with gaps over 1 eV in r²SCAN, on three oxides and TiCoSb, whose gaps reach 2.2 eV, it fell short of all 14 measured coefficients, typically by a third. Our checks add no k-points between the lines that a note describes, so a value can occasionally be off by several times what they show, above all where many bands cross near an edge, as in a supercell."}, "notes": ["Each mass is that of one parabolic band with as many holes and the same conductivity or Seebeck coefficient.", "The values without an axis are for grains of all orientations side by side. In so low a symmetry the axes are the conductivity's principal ones, which are found anew at each doping and temperature.", "While one sign of carrier conducts, the coefficient depends on how the relaxation time changes with energy, and not on its length. The second set of values has scattering in proportion to the density of states, which in doped crystals missed measurements by more, nearly always falling short, and sometimes had the wrong sign.", "Doping only moves the Fermi level in the static crystal's bands, which is crude at 10²¹ per cm³. Phonon drag and polarons are left out, and whether the crystal can be so doped or so heated isn't calculated.", "The remaining notes are on the crystal's structure and ground state.", "The measured crystal that matches it was made under high pressure, and may be only metastable at normal pressure.", "A real form can lie above another if it is made at high pressure or temperature. DFT can also misrank two forms, as r²SCAN puts rutile above anatase, and hcp Co above bcc.", "The gap in r²SCAN is typically 20 to 30% too narrow, by our tests."], "caution": "Some of these results are doubtful; see the notes after them.", "values": {"net_doping_per_cm3": [1e+18, 1e+19, 1e+20, 1e+21], "seebeck_coefficient_microvolt_per_K": {"300 K": [775, 576, 377, 172], "600 K": [839, 641, 442, 247], "900 K": [883, 685, 487, 290]}, "seebeck_coefficient_with_scattering_by_density_of_states_microvolt_per_K": {"300 K": [875, 676, 478, 276], "600 K": [860, 662, 463, 257], "900 K": [862, 663, 464, 261]}, "seebeck_coefficient_by_axis_microvolt_per_K": {"best conducting": {"300 K": [773, 575, 375, 169], "600 K": [822, 623, 425, 227], "900 K": [862, 663, 465, 268]}, "second": {"300 K": [775, 576, 377, 173], "600 K": [852, 654, 456, 262], "900 K": [899, 700, 502, 306]}, "third": {"300 K": [801, 603, 404, 208], "600 K": [924, 726, 528, 334], "900 K": [946, 748, 549, 349]}}, "conductivity_over_relaxation_time_1e18_per_ohm_m_s": {"300 K": [0.00069, 0.0069, 0.068, 0.61], "600 K": [0.0005, 0.005, 0.05, 0.48], "900 K": [0.00046, 0.0046, 0.046, 0.45]}, "conductivity_over_relaxation_time_by_axis_1e18_per_ohm_m_s": {"best conducting": {"300 K": [0.0014, 0.014, 0.14, 1.2], "600 K": [0.00094, 0.0094, 0.093, 0.88], "900 K": [0.00078, 0.0078, 0.078, 0.75]}, "second": {"300 K": [0.00057, 0.0057, 0.056, 0.5], "600 K": [0.00044, 0.0044, 0.044, 0.42], "900 K": [0.00043, 0.0043, 0.043, 0.43]}, "third": {"300 K": [0.0001, 0.001, 0.01, 0.095], "600 K": [0.00013, 0.0013, 0.013, 0.13], "900 K": [0.00017, 0.0017, 0.017, 0.17]}}, "fermi_level_below_the_valence_band_top_eV": {"300 K": [-0.2, -0.14, -0.08, -0.02], "600 K": [-0.43, -0.31, -0.19, -0.07], "900 K": [-0.67, -0.49, -0.31, -0.13]}, "conductivity_mass_in_electron_masses": {"300 K": [41, 41, 41, 46], "600 K": [56, 56, 56, 59], "900 K": [62, 62, 62, 63]}, "seebeck_mass_in_electron_masses": {"300 K": [8.8, 8.8, 8.7, 7.5], "600 K": [7.3, 7.3, 7.2, 7.1], "900 K": [6.8, 6.8, 6.8, 6.8]}, "highest_power_factor_over_relaxation_time_1e10_W_per_m_K2_s": {"300 K": 1.9, "600 K": 2.9, "900 K": 3.8}, "doping_at_that_power_factor_per_cm3": {"300 K": 7e+20, "600 K": 1e+21, "900 K": 1e+21}, "seebeck_coefficient_at_that_power_factor_microvolt_per_K": {"300 K": 200, "600 K": 247, "900 K": 290}, "gap_of_these_bands_eV": 6.26}, "structure": {"cell": {"a": 7.937, "b": 8.604, "c": 10.274, "beta": 94.99}, "sites": [["Ca", "4e", 0.0008, 0.2141, 0.128], ["Ca", "4e", 0.4653, 0.2413, 0.1461], ["Al", "4e", 0.1787, 0.5559, 0.1388], ["Al", "4e", 0.2255, 0.0591, 0.3682], ["Al", "4e", 0.2934, 0.6081, 0.6162], ["Al", "4e", 0.304, 0.0976, 0.8901], ["O", "4e", 0.0212, 0.5156, 0.8301], ["O", "4e", 0.151, 0.7424, 0.0726], ["O", "4e", 0.2147, 0.0654, 0.0393], ["O", "4e", 0.23, 0.2442, 0.2921], ["O", "4e", 0.2712, 0.0777, 0.5376], ["O", "4e", 0.2844, 0.5752, 0.2974], ["O", "4e", 0.3495, 0.5665, 0.7824], ["O", "4e", 0.4886, 0.6578, 0.5612]], "relaxed_in": "r²SCAN", "starting_structure": "a measured one from the Crystallography Open Database"}, "ground_state": {"method": "r²SCAN", "program": "dft", "energy_above_hull_meV_per_atom": 10, "magnetic_order": "none"}, "notes_on_the_results": {"notes": ["The holes are so heavy that they may hop rather than move in bands, which the calculation assumes.", "The bands are r²SCAN's, corrected by a fit to HSE06's own levels at 34 k-points. Near the edges the fit misses a point that is left out of it by about 2 meV, on average.", "The bands have a gap of 6.26 eV, against a gap of 5.25 eV in r²SCAN with spin–orbit coupling.", "Within 0.3 eV of their top, the valence bands have maxima at the zone-boundary point k = (0.5, 0.5, −0.5) (one valley, shared by 2 bands), at a point near k = (0.27, 0, 0.11) (2 valleys, 0.17 eV lower), at the zone-boundary point k = (0, 0, 0.5) (one valley, 0.19 eV lower), at the zone-boundary point k = (0.5, 0.5, 0) (one valley, 0.26 eV lower) and further off at other points. Here k is in the reciprocal axes of the conventional cell. Valleys with a barrier of under 15 meV between them count as one. Where two bands cross, the interpolation can make the crossing look like a valley.", "The sums count the calculated bands' states within 1.2 eV of the band edges, with BoltzTraP2's limit on the Fermi function's argument (fd._FD_XMAX) set to 60. For the second set, our script finds the mean squared velocity at each energy in bins of 0.005 meV, on up to eight randomly shifted k-meshes.", "BoltzTraP2 interpolated the bands from 561 k-points that symmetry leaves distinct, and misses further points near the edges by about 1 meV. The crystal's lattice planes lie up to 10.2 Å apart, so each k-point near a band edge was put on a line of 16 across the zone, at right angles to those planes. As a check, the sums were repeated with lines of half as many, and with a Fourier series that is smoother from one line to the next, each time with other random shifts. That changes the given tables of Seebeck coefficients and conductivities by 4% or less, with a coefficient's size taken as at least 86 μV/K and at most 500.", "The highest power factor is sought among the dopings of 10¹⁷ to 10²¹ per cm³ that give the coefficient the carriers' own sign, and leave the Fermi level within 0.5 eV of the gap. At 600 and 900 K it is still rising at one of those limits.", "The remaining notes are on the crystal's structure and ground state.", "The crystal lies 10 meV per atom above another structure of this formula, one from the Materials Project in space group P2_1/m."]}, "run_times": {"this_property": ["r²SCAN+SOC single point with band energies, 5 runs (56 atoms, 18 k-points): from 35 s (bands at 4 k-points) to 1.9 min (bands at 42 k-points) on 16 vCPUs (AMD EPYC), summing to 7.0 min.", "Gaussian-process model of a hybrid's correction to the bands, 3 runs: 1 to 2 s each on 4 vCPUs, summing to 5 s.", "HSE06+SOC single point with band energies, 5 runs (56 atoms, 6 k-points, bands at 6 k-points, light settings): 2.8 to 3.1 min each on 32 vCPUs (AMD EPYC), summing to 14 min.", "r²SCAN+SOC single point with band energies, 9 runs (56 atoms, 18 k-points): from 2.0 min to 12 min (both of those: bands at 51 k-points) on 16 vCPUs (Intel Xeon), summing to 41 min.", "BoltzTraP2, band interpolation and Boltzmann transport, 3 runs (56 atoms): from 35 s (36 bands, 282 irreducible k-points) to 50 s (37 bands, 561 irreducible k-points) on 4 vCPUs, summing to 2.0 min.", "BoltzTraP2, band interpolation and search for valleys (56 atoms, 37 bands, 111 irreducible k-points): 4 s on 4 vCPUs (Intel Xeon).", "Together these used 21 vCPU-hours."]}}